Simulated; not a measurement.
{"formula": "Si3N4", "space_group": "P6_3/m", "property": "point defect", "of": {"defect": "As on Si's site"}, "method": {"name": "HSE06 supercell at one k-point, with the atoms relaxed from where r²SCAN left them after a search in PBEsol, and corrected for its size, with r²SCAN's changes of energy in a larger supercell of 168 atoms", "program": "VASP 6.6.1, with our DFT code for the band gap and the permittivities, and pydefect 0.10.1 for the correction", "known_error": "Twenty donors' levels were 0.13 eV from measured ones on average, but the eight deeper than 0.1 eV were 0.3 off and the worst 1.2; those tests had no larger supercell and no relaxation in the hybrid."}, "notes": ["Only the nearest neighbours are listed, so longer bonds may be left out.", "The remaining notes are on the crystal's structure and ground state.", "The gap in r²SCAN is typically 20 to 30% too narrow, by our tests."], "caution": "Some of these results are doubtful; see the notes after them.", "values": {"host_band_gap_eV": 5.77, "stable_charges": [1, -1, -3], "transition_levels": [{"charges": "+1/-1", "above_valence_band_eV": 3.15, "below_conduction_band_eV": 2.61}, {"charges": "-1/-3", "above_valence_band_eV": 4.93, "below_conduction_band_eV": 0.84}]}, "structure": {"cell": {"a": 7.606, "c": 2.906}, "sites": [["Si", "6h", 0.1755, 0.4061, 0.25], ["N", "2c", "1/3", "2/3", 0.25], ["N", "6h", 0.3303, 0.2991, 0.25]], "relaxed_in": "r²SCAN", "starting_structure": "a measured one from the Crystallography Open Database"}, "ground_state": {"method": "r²SCAN", "program": "our DFT code", "energy_above_hull_meV_per_atom": 0, "magnetic_order": "none"}, "notes_on_the_results": {"notes": ["Charges from +1 to −3 were calculated, in a supercell of 84 atoms whose images lie 9.6 Å apart. There, at one mean-value k-point, away from Γ, VASP relaxed 22 defect structures with PBEsol, and then, with r²SCAN, the best at each charge that the defect held. A relaxation stops, often at its first step in the second functional, once it is predicted to gain under 4 meV more in the first or 8 meV in the second, and that gain is counted. One that runs out of steps may have up to 50 meV left. The size correction (after Kumagai and Oba) uses a static permittivity of 7.7.", "VASP then relaxed the perfect cell and five of the defect's structures in HSE06, on the same lattice. The perfect cell's atoms hardly moved. The valence-band top is the perfect cell's highest level, moved by r²SCAN's step from its k-point to the true top, and the gap of 5.8 eV is HSE06's by our DFT code.", "With r²SCAN, VASP also relaxed the states that are stable or nearly so in a larger supercell, of 168 atoms whose images lie 13.2 Å apart, and corrected them likewise. That changed their energies by 0.00 eV at +1, −0.02 eV at 0, +0.03 eV at −1, +0.03 eV at −2 and −0.14 eV at −3. HSE06 wasn't run in that cell, and its energies at those charges are given the same changes.", "As the Fermi level rises through the gap, the defect's charge goes from +1 to −1, then −3. (+1/−1) lies 3.15 eV above the valence-band top and 2.61 eV below the conduction-band bottom. It takes more than one electron at once (negative U), and there the charge 0 lies 0.49 eV higher. (−1/−3) lies 4.93 eV above the valence-band top and 0.84 eV below the conduction-band bottom. It takes more than one electron at once (negative U), and there the charge −2 lies 0.13 eV higher.", "Counting from the valence-band top, the study from r²SCAN's energies, in the same gap, has (+1/−1) at 3.10 eV; (−1/−3) at 4.95 eV.", "At a charge of +1, it has 4 N at 1.77 Å, where Si had 4 N at 1.73 Å. At a charge of −1, it has 3 N at 1.86 to 1.90 Å, where Si had 4 N at 1.73 Å, and lies 1.5 Å off the site. At a charge of −3, it has 2 N at 1.92 to 1.99 Å, where Si had 4 N at 1.73 Å, and lies 1.9 Å off the site.", "The defect's own relaxation in HSE06 gained 0.01 eV at +1, 0.01 eV at 0, 0.01 eV at −1, 0.01 eV at −2 and 0.02 eV at −3.", "The following capture's numbers are only for information, and aren't settled, since one of its two states isn't counted as stable. At a charge of 0 the defect can capture an electron from the conduction-band bottom, which frees 3.11 eV. The atoms then move, by 13.2 amu^½ Å in mass-weighted distance, and give 2.10 eV to phonons, so the emission peaks at 1.00 eV. Of that relaxation, 0.19 eV is the correction for the cell's size, mostly for the ions' polarisation beyond it. The motion and its forces are only those within the cell. By the forces that set off that motion, the phonons' mean energy is 63 meV, and so the Huang–Rhys factor is 34. That makes the band 0.86 eV wide at half its height in the cold, and 0.93 eV at 300 K. The two states' parabolas cross 0.12 eV up, which is the classical barrier to capture without light. Any error in HSE06's gap passes into these energies. This capture is at the level (0/−1), 2.66 eV above the valence-band top and 3.11 eV below the conduction-band bottom. That isn't among the levels above, since the state at a charge of 0 misses being stable by 0.49 eV where it comes nearest. In that state, with one unpaired electron and 80% of the atoms' spin on one As and two N, it has 4 N at 1.84 to 1.93 Å, where Si had 4 N at 1.73 Å.", "HSE06 often makes so wide a gap too narrow, by a few tenths of an eV or, in the widest, by over 2 eV, so levels may lie further from one edge or both than is given, and one just inside the true gap may be missed."]}, "run_times": {"this_property": ["Our DFT code, r²SCAN single point (14 atoms, 72 k-points): 5 s on 4 vCPUs (AMD EPYC).", "Our DFT code, HSE06 single point with band energies (14 atoms, 63 k-points, bands at 6 k-points): 34 s on 16 vCPUs (AMD EPYC).", "Our DFT code, r²SCAN single point with band energies (14 atoms, 160 k-points, bands at 4 k-points): 6 s on 4 vCPUs (AMD EPYC).", "Our DFT code, r²SCAN DFPT Γ-point phonons, permittivity and Born charges with their ground state (14 atoms, 72 k-points, 72-point k-mesh for the density and further k-points of its own for the field's response): 18 s on 16 vCPUs (AMD EPYC).", "pydefect, finite-size charge corrections, 33 runs: 2 to 3 s each on 4 vCPUs, summing to 80 s.", "Its runs, timed or not, include those on the perfect crystal, and the semilocal search for the defect's structures."]}}